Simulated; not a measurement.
{"formula": "BaV2O4(SeO3)2·H2O", "space_group": "P2_1/c", "property": "band gap", "method": {"name": "HSE06, without phonons or spin–orbit coupling, but for the values that name the coupling", "program": "dft", "known_error": "In our tests on 25 oxides of early transition metals to which it gave 2 to 4 eV, HSE06 missed the measured gap, mostly an edge of absorption, by 0.4 eV on average, and was usually too wide."}, "notes": ["HSE06's band edges were sought on its k-mesh, at points where the ground state's bands lie at or near their edges, and where its own levels pointed to a narrower gap. So a place that symmetry doesn't fix is usually taken from those bands, and is only rough.", "Coordinates of k are in the reciprocal axes of the conventional cell."], "values": {"band_gap_eV": 2.62, "gap_type": "indirect", "valence_top_at": "near k = (0, 0.43, 0)", "conduction_bottom_at": "zone-boundary point k = (0.5, 0, 0)", "least_direct_gap_eV": 2.69, "least_direct_gap_at": "zone-boundary point k = (0.5, 0, 0)", "band_gap_with_spin_orbit_eV": 2.62}, "structure": {"cell": {"a": 10.981, "b": 5.071, "c": 17.965, "beta": 91.75}, "sites": [["Ba", "4e", 0.1698, 0.2144, 0.4533], ["V", "4e", 0.0475, 0.2313, 0.1928], ["V", "4e", 0.4566, 0.2345, 0.8142], ["H", "4e", 0.4012, 0.1455, 0.0745], ["H", "4e", 0.4113, 0.0496, 0.5689], ["Se", "4e", 0.1563, 0.7609, 0.6081], ["Se", "4e", 0.2706, 0.7495, 0.8067], ["O", "4e", 0.0327, 0.5453, 0.6187], ["O", "4e", 0.0286, 0.5568, 0.2385], ["O", "4e", 0.0722, 0.0463, 0.5965], ["O", "4e", 0.1454, 0.6978, 0.8547], ["O", "4e", 0.1891, 0.1795, 0.2132], ["O", "4e", 0.1868, 0.7055, 0.5195], ["O", "4e", 0.3173, 0.0429, 0.8497], ["O", "4e", 0.365, 0.5289, 0.8543], ["O", "4e", 0.3663, 0.2005, 0.5499], ["O", "4e", 0.4423, 0.6934, 0.6209], ["O", "4e", 0.4791, 0.517, 0.2494]], "relaxed_in": "r²SCAN", "starting_structure": "a calculated one from the Materials Project"}, "ground_state": {"method": "r²SCAN", "program": "dft", "energy_above_hull_meV_per_atom": 0, "band_gap_eV": 1.68, "magnetic_order": "none"}, "notes_on_the_results": {"notes": ["Spin–orbit coupling doesn't change the gap in r²SCAN on this structure, and so is taken not to change HSE06's."]}, "run_times": {"this_property": ["HSE06 single point with band energies (72 atoms, 8 k-points, bands at 5 k-points): 1.7 min on 32 vCPUs (Intel Xeon).", "r²SCAN+SOC single point with band energies (72 atoms, 12 k-points, with a search for the band edges over many further k-points): 72 s on 16 vCPUs (AMD EPYC).", "Together these used 74 vCPU-minutes.", "Of these, the runs added for a study of the band edges with spin–orbit coupling (methods run: r²SCAN+SOC) used 19 vCPU-minutes.", "A calculation may also rest on runs that weren't added for it."]}}